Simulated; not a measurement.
{"formula": "CoI2", "space_group": "P-3m1", "property": "relaxed structure and ground state", "method": {"name": "PBE+D3", "program": "dft", "in_general": "The crystal is relaxed with density functional theory in a plane-wave PAW code, using PBE+D3, with spin. That is PBE, a GGA functional, with the D3(BJ) correction for dispersion forces. DFT starts from a learned potential's guess (PET-MAD or PET-OMat) where that lies near the starting structure, and from the starting structure too where the guess goes far. A few collinear magnetic orders are tried wherever a moment survives, and the relaxation keeps the starting symmetry unless such an order lowers it. All this is at 0 K, for perfectly ordered crystals, without zero-point energy, spin–orbit coupling or a Hubbard U.", "caveats": ["The ground state's runs didn't search the filling of the open d or f shell, so a state of lower energy, perhaps with a gap, may have been missed."]}, "structure": {"cell": {"a": 3.854, "c": 6.148}, "sites": [["Co", "1a", 0, 0, 0], ["I", "2d", "1/3", "2/3", 0.2352]], "relaxed_in": "PBE+D3", "starting_structure": "a calculated one from the Materials Project", "before_relaxation": {"space_group": "P-3m1", "cell": {"a": 3.892, "c": 6.634}, "sites": [["Co", "1a", 0, 0, 0], ["I", "2d", "1/3", "2/3", 0.2228]]}}, "values": {"volume_Å3_per_atom": 26.36, "density_g_per_cm3": 6.57, "formation_energy_eV_per_atom": -0.021, "band_gap_eV": 0.0, "magnetic_order": "antiferromagnetic", "net_spin_moment_μB_per_formula_unit": 0.0, "largest_atomic_spin_moment_μB": 1.18}, "measured": ["Measured at an unlisted temperature: a = 3.960 Å and c = 6.650 Å (Wyckoff, Crystal Structures, volume 1, 1963; COD 9009100). The relaxed volume is 12.4% smaller. Only the cell is compared, since that entry's coordinates are uncertain."], "notes_on_the_results": {"notes": ["Relaxed CoI₂: space group P-3m1, 3 atoms in the primitive cell, 26.36 Å³ per atom, 6.57 g/cm³", "Neighbours: Co has 6 I at 2.65 Å [CoI₆ octahedron, angles 87 to 93°]. I has 3 Co at 2.65 Å. The shortest Co–Co distance is 3.85 Å.", "The strongest bonds, judged by their lengths, form layers, and the shortest contact between those is I–I at 3.94 Å.", "Formation energy: −0.021 eV per atom, from ferromagnetic hcp Co (space group P6_3/mmc) and solid I₂ (space group Cmce).", "Magnetism: undecided, since the lowest states are too close to rank with confidence. One has a net moment of 1.0 μB per formula unit, and the results here are for another, which is antiferromagnetic, with no net moment. Spins are opposed in 2/3 of the Co–Co pairs at 3.85 Å. The spins form alternating (011) layers, 2.9 Å apart. The moments within atomic spheres, whose radii are about 0.4 of each atom's shortest bond and so grow with it, are Co ±1.18 μB.", "This is the lowest state found from 20 collinear starts. On the structure relaxed from parallel spins, rougher runs with fewer k-points give the states these energies in meV per Co, by the share of Co–Co pairs that are opposed: parallel, 0; this order (2/3 at 3.84 Å, all at 6.11 Å and 2/3 at 6.65 Å), +2.2; 2/3 at 3.84 Å, half at 6.11 Å and 2/3 at 6.65 Å, +6.3; 2/3 at 3.84 Å, none at 6.11 Å and 1/3 at 6.65 Å, +11.7. With each relaxed and with the full k-points, this state lies 2.4 meV per Co below parallel spins. The list leaves out further states, from +18.3 up.", "This order strains the crystal by up to 1.2%, which is averaged out in the structure above. Before that averaging, Co has 6 I (4 at 2.63 and 2 at 2.69 Å).", "Band gap (PBE+D3): none, so it is a metal. The density of states at the Fermi level, averaged over about 0.1 eV, is 1.09 per eV per atom."]}, "run_times": {"this_calculation": ["PBE+D3 single point, 27 runs: from 2 s (3 atoms, 288 k-points, light settings) to 55 s (12 atoms, 128 k-points, spin-polarised, light settings) on 4 vCPUs, summing to 5.1 min.", "PBE+D3 single point (6 atoms, 144 k-points, spin-polarised, light settings): 17 s on 16 vCPUs (AMD EPYC).", "PBE+D3 relaxation, 3 runs (spin-polarised): from 12 s (3 atoms, 576 k-points, 2 steps) to 65 s (6 atoms, 225 k-points, 11 steps) on 4 vCPUs (AMD EPYC), summing to 2.1 min.", "PBE+D3 relaxation, 6 runs (spin-polarised): from 55 s (3 atoms, 3,179 k-points, 6 steps) to 8.8 min (6 atoms, 1,800 k-points, 8 steps) on 16 vCPUs, summing to 23 min.", "PBE+D3 single point with band energies (6 atoms, 1,800 k-points, bands at 372 k-points, spin-polarised): 54 s on 16 vCPUs (Intel Xeon).", "s-dftd3, D3 dispersion energies at several volumes (3 atoms): 1 s on 4 vCPUs (Intel Xeon).", "Together these used 6.9 vCPU-hours."]}}